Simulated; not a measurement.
{"formula": "BiTaO4", "space_group": "Pnna", "property": "core-level shift in X-ray photoemission", "of": {"line": "Bi 4f", "reference": "bismuth, in space group 166"}, "method": {"name": "r²SCAN without spin–orbit coupling, with a core electron taken out of one atom in a supercell of 96 atoms, and the valence electrons relaxed (ΔSCF). Our own script subtracts the reference crystal's result", "program": "VASP 6.6.1, with our DFT code and pydefect 0.10.1 for a charged supercell's images", "known_error": "In our tests on 16 lines of oxides with a gap, 11 shifts were 0.4 to 1.5 eV above the measured ones, by 1.1 on average, and the others, which were Ti's and those of the narrow-gap Bi₂O₂Se, were up to 0.8 below them."}, "notes": ["The hole leaves the supercell charged. The screening part includes a correction of +0.35 eV for its periodic images, with the electrons' permittivity of 5.2 to 5.5 that our DFT code gives in r²SCAN.", "Counted from the valence band's top, as the known error's measurements of such crystals are too, a shift tells as much of that top as of the atom's charge. Counted from the Fermi level, as most spectra are, the line would lie higher by up to that top's real distance from the conduction band. The top is r²SCAN's, whose error differs between kinds of state, so a small shift between two crystals with unlike tops may be the functional's.", "A positive shift is a higher binding energy than the reference's. The initial-state part is from the level's depth in the ground state, and the screening part is positive where the hole is screened less well than in the reference. Satellites, vibrations and surfaces are left out.", "The level's depth is from the crystal's own cell, and the screening part from two runs of the supercell with the same settings, with the hole and without. There the hole's atom is a species of its own, and the others may have softer PAW files.", "The reference was calculated at its measured structure.", "The remaining notes are on the crystal's structure and ground state.", "With spin–orbit coupling a gap in r²SCAN is usually too narrow, so it needn't be nearer the real one than the gap without."], "caution": "Some of these results are doubtful; see the notes after them.", "values": {"binding_energy_from_the_valence_band_top_eV": 157.17, "binding_energy_shift_eV": 0.17, "initial_state_part_eV": -1.15, "screening_part_eV": 1.31, "counted_from": "the valence band's top", "reference_counted_from": "the Fermi level"}, "structure": {"cell": {"a": 5.66, "b": 11.801, "c": 4.985}, "sites": [["Bi", "4c", 0.25, 0, 0.2209], ["Ta", "4d", 0.6361, 0.25, 0.25], ["O", "8e", 0.0849, 0.0977, 0.9123], ["O", "8e", 0.1435, 0.6959, 0.0058]], "relaxed_in": "r²SCAN", "starting_structure": "a measured one from the Crystallography Open Database"}, "ground_state": {"method": "r²SCAN", "program": "our DFT code", "energy_above_hull_meV_per_atom": 0, "magnetic_order": "none"}, "notes_on_the_results": {"notes": ["In the supercell of the reference, bismuth, the hole raises the Fermi level by 0.3 eV, so these energies may all be too low by up to that much.", "The remaining notes are on the crystal's structure and ground state.", "Without spin–orbit coupling, a wide gap in r²SCAN of an oxide of Bi is typically within about 10% of the measured edge of absorption."]}, "run_times": {"this_property": ["Our DFT code, r²SCAN DFPT permittivity and Born charges with their ground state (24 atoms, 24 k-points, 24-point k-mesh for the density and further k-points of its own for the field's response): 31 s on 16 vCPUs (AMD EPYC).", "pydefect, image-charge correction: 1 s on 4 vCPUs (Intel Xeon).", "Its runs, timed or not, include those on its reference."]}}